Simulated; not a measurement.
{"material": "perovskite BaTiO₃ with 1 Ba for Ti and 1 O vacancy in 8 formula units, in the lowest arrangement found, stress-free", "wanted": "its permittivity, soft modes and gap, as a capacitor's dielectric", "series": ["perovskite BaTiO₃ with 1 M for Ti and 1 O vacancy in 8 formula units, in the lowest arrangement found, stress-free: M changes"], "method": "Plane-wave PAW DFT in VASP 6.6.1 (a patched build, r10), at 0 K and without spin, in a neutral periodic cell, Ba₉Ti₇O₂₃. It has a cutoff of 600 eV, mostly the GW potentials, a correction for Pulay stress, and 8 k-points, moved a quarter of a step off Γ. The learned potential PET-MAD relaxed all 3 distinct arrangements of the added and missing atoms. It then searched for distortions from 40 shaken starts, and PBEsol relaxed its lowest 3 minima and went on from the lowest. Each functional relaxed the atoms and the lattice itself, and went on downhill wherever a vibration at Γ was unstable, alone or with a strain, whose stiffness was taken from the learned potential. So only distortions with this cell's period were tried. PBEsol then relaxed the cell again from forms in which some or all of its oppositely polarised chains of octahedra were made parallel. None ended in another form of this phase that was clearly lower. Force constants are by central differences: along all 114 directions in PBEsol, and along the soft and polar ones (24 in r²SCAN+rVV10 and 25 in the LDA) in the others, with PBEsol's between the rest. Optical permittivities and Born charges are by perturbation theory, which VASP doesn't have for meta-GGAs. So each permittivity that is labelled r²SCAN+rVV10 has that functional's structure and forces, but PBEsol's optical part and Born charges on that structure. For fields of 1 MV/cm, the atoms are relaxed at fixed strain under the field's forces on their zero-field Born charges, with the symmetry that the field leaves. Gaps are on a finer mesh through Γ. A hybrid's is for the r²SCAN+rVV10 structure, as PBEsol's gap there plus the hybrid's change from it on a coarse mesh. The dielectric-dependent hybrid is PBE0 with its share of exact exchange set to 1 over PBEsol's mean optical permittivity there.", "definitions": "Permittivities are relative and at fixed strain, for one domain with classical ions at 0 K, and have no part from moving walls, hopping defects or carriers. a, b and c are the conventional axes of the ideal perovskite structure, as this cell deforms them. Where it shears them, values along a, b and c are along the three perpendicular directions that lie nearest to them. A mean is a third of the trace. A numerical range is for every force constant being 0.1 eV/Å² stiffer or softer, and a permittivity is given as over a value where a direction that carries a dipole is too flat to resolve. The permittivity between two fields is the change in electric displacement over the change in field, each applied to the relaxed cell. An axis's soft mode is the lowest transverse vibration that gives at least a tenth of the ions' permittivity along it, or else the one that gives most. Where several give about a tenth, a slight change in the forces can change which that is. A negative frequency is an imaginary one. A polar distortion is one that allows a polarisation which the ions on their ideal sites wouldn't, and may be only a dopant's off-centring. Shifts are from the nearest ideal sites, less the anions' mean shift. Their polarisation has no part from the electrons, and includes that of the atoms that move around a dopant or vacancy, which isn't ferroelectricity. Space groups hold within 0.012 Å, and coordinations are Hoppe's effective ones. A cell's framework is the bonds of the cations on Ti's sites, up to 1.3 times each one's mean length. The cell counts as its phase while it keeps most of the ideal framework's bonds, gains few others, and keeps roughly its shape, so it may be tilted, distorted, or rebuilt around a dopant.", "known_errors": ["Against measurements, where the first method is judged by marks that were set beforehand. In these checks alone, a cell with any polar distortion counts as having a 1/ε of 0, since none of the measured crystals is ferroelectric.", "1/ε of titanates and KTaO₃ at room temperature, in r²SCAN+rVV10, PBEsol and the LDA: 5 values are off by a mean 46%, 61% and 32%, or with signs −43%, −61% and −12% (mark 20%). That misses. Scored again afterwards, with each polar cell's own permittivity: 5 values are off by a mean 36%, 42% and 32%, or with signs −33%, −41% and −12%.", "1/ε of rutile, titanates and BaZrO₃ under 50 K, in r²SCAN+rVV10, PBEsol and the LDA: 6 values are off by a mean 32%, 49% and 31%, or with signs −27%, −49% and −2.7% (mark 20%). That misses.", "1/ε between undoped oxides or their axes, in r²SCAN+rVV10, PBEsol and the LDA: 20 changes are off by 23%, 24% and 26% of their mean size (mark 50%); the sign is right in 20, 20 and 20 of 20 (mark 80%). That passes. Scored again afterwards, with each polar cell's own permittivity: 20 changes are off by 24%, 26% and 26% of their mean size; the sign is right in 20, 19 and 20 of 20.", "1/ε with doping or alloying, in rutile, perovskites and MgO, where Al in rutile has only a sign, in r²SCAN+rVV10, PBEsol and the LDA: 7 changes are off by 132%, 122% and 136% of their mean size (mark 50%); the sign is right in 8, 5 and 7 of 10 (mark 80%). That misses. Scored again afterwards, with each polar cell's own permittivity: 7 changes are off by 62%, 72% and 63% of their mean size; the sign is right in 8, 6 and 7 of 10.", "Whether a crystal, alloy or strained film is ferroelectric when cold, in r²SCAN+rVV10, PBEsol and the LDA: it's right in 17, 15 and 17 of 19 (mark 80%). That passes.", "SrTiO₃'s permittivity between ±1 MV/cm at room temperature, from a fit that is probably extrapolated, and which of two directions in rutile a field lowers more, in r²SCAN+rVV10, PBEsol and the LDA: 1 value is off by 39%, 54% and 17%, or with signs 39%, 54% and 17% (mark 30%); the sign is right in 1, 1 and 1 of 1 (mark 100%). That misses.", "Undoped oxides' soft modes at room temperature, in r²SCAN+rVV10, PBEsol and the LDA: 11 values are off by a mean 17%, 27% and 15%, or with signs −14%, −27% and −9% (mark 15%). That misses.", "Undoped oxides' lattice constants at room temperature, in r²SCAN+rVV10, PBEsol and the LDA: 12 values are off by a mean 0.2%, 0.3% and 1.2%, or with signs −0.2%, −0.3% and −1.2% (mark 0.5%). That passes.", "Undoped oxides' optical permittivity, which for the first method is PBEsol's on its structure, in r²SCAN+rVV10, PBEsol and the LDA: 7 values are off by a mean 15%, 16% and 15%, or with signs 15%, 16% and 15% (mark 10%). That misses.", "Undoped oxides' gaps, mostly optical ones, in HSE06, the dielectric-dependent hybrid, r²SCAN+rVV10, PBEsol and the LDA: 18 values are off by a mean 8%, 6%, 29%, 42% and 40%, or with signs −2.6%, 3.0%, −29%, −42% and −40% (mark 10%); 11 changes are off by 38%, 20%, 38%, 48% and 43% of their mean size (mark 50%); the sign is right in 10, 11, 10, 9 and 10 of 11 (mark 80%). That passes.", "A ferroelectric cell's permittivity is that of one frozen domain. So a dopant or strain that makes it more polar can lower it here, and yet raise it at room temperature, by bringing the Curie point nearer. No such permittivity has a check against measurements.", "A finer k-mesh moved a soft mode's force constant by up to 0.1 eV/Å² in rutile, anatase and SrTiO₃, which is about 3% of a permittivity of 100, and 30% of one of 1,000. Equivalent axes can differ by as much. Four cases were repeated whole on finer meshes, which moved their gaps by under 1%.", "In the first 63 repeats in Quantum ESPRESSO, with other potentials, PBEsol's 1/ε differed by a median 3%. Soft crystals differed more: KTaO₃'s permittivity was about 330 here and 2,500 there, and BaO's 109 and 75.", "A doped cell is one arrangement, and not an average over them. So the arrangement, and the cell's shape, can decide the sign of a change, and of a trend with the share.", "The learned potential slightly favours polar forms. Of the first 135 cells that were searched again from another seed, two ended lower, by 1 and 4 meV per formula unit. "], "doubts": ["Some of these results are doubtful; see the notes after them."], "static_permittivity_along_a_b_c": {"r²SCAN+rVV10": [68.6, 68.6, 17.8], "PBEsol": [92.1, 92.1, 20.6], "LDA": [76.6, 76.6, 18.5]}, "mean_static_permittivity": {"r²SCAN+rVV10": 51.7, "PBEsol": 68.2, "LDA": 57.3}, "principal_static_permittivities": {"r²SCAN+rVV10": [17.6, 54.9, 82.6], "PBEsol": [20.1, 71.9, 113], "LDA": [18.4, 60.2, "over 77"]}, "optical_permittivity_along_a_b_c": {"PBEsol on the r²SCAN+rVV10 structure": [4.91, 4.91, 4.6], "PBEsol": [4.94, 4.94, 4.63], "LDA": [5.05, 5.05, 4.75]}, "along b (the most polarisable axis in PBEsol)": {"static_permittivity's_numerical_range": {"r²SCAN+rVV10": [61.7, "no upper bound"], "PBEsol": [81.3, "no upper bound"], "LDA": [66.8, 81.9]}, "permittivity_between_fields_of_±1_MV_per_cm": {"r²SCAN+rVV10": 71.3, "PBEsol": 76.4, "LDA": 108}, "polarisation_gained_in_each_field_uC_per_cm2": {"r²SCAN+rVV10": [7.9, 4.55], "PBEsol": [7.93, 5.42], "LDA": [6.04, 12.85]}, "energy_stored_in_each_field_J_per_cm3": {"r²SCAN+rVV10": [2.76, 2.19], "PBEsol": [2.72, 2.57], "LDA": [2.69, 7.97]}}, "soft_mode_along_a_b_c_per_cm": {"r²SCAN+rVV10": [28, 28, 155], "PBEsol": [61, 61, 61], "LDA": [12, 12, 158]}, "its_share_of_the_ions'_permittivity": {"r²SCAN+rVV10": [0.1, 0.1, 0.16], "PBEsol": [0.13, 0.13, 0.11], "LDA": [0.14, 0.14, 0.17]}, "the_cell's_lowest_and_highest_optical_vibration_per_cm": {"PBEsol": [32, 882]}, "gap_eV": {"r²SCAN+rVV10": 2.74, "PBEsol": 2.34, "LDA": 2.15, "HSE06": 3.9, "dielectric-dependent hybrid": 4.26}, "dielectric-dependent_hybrid's_share_of_exact_exchange": 0.208, "space_group": {"r²SCAN+rVV10": "Cm, with a polar distortion", "PBEsol": "Cm, with a polar distortion", "LDA": "Cm, with a polar distortion"}, "a_b_c_A": {"r²SCAN+rVV10": [4.03, 4.03, 4.444], "PBEsol": [4.014, 4.014, 4.434], "LDA": [3.974, 3.974, 4.362]}, "angles_deg": {"r²SCAN+rVV10": [90.2, 90.2, 90.5], "PBEsol": [90.2, 90.2, 90.5], "LDA": [90.2, 90.2, 90.6]}, "volume_per_formula_unit_A3": {"r²SCAN+rVV10": 72.18, "PBEsol": 71.44, "LDA": 68.89}, "polarisation_of_the_ions'_shifts_by_formal_charges_uC_per_cm2": {"r²SCAN+rVV10": 33.9, "PBEsol": 34.6, "LDA": 33.4}, "mean_angle_at_the_anions_that_join_octahedra_deg": {"r²SCAN+rVV10": 163.4, "PBEsol": 163.1, "LDA": 163.5}, "what_explains_them_in_r²SCAN+rVV10": {"by_element": {"Ba": {"mean_bond_A": 2.818, "shortest_bond_A": 2.533, "coordination": 9.3, "largest_shift_A": 0.53, "mean_PBEsol_born_charge_along_a_b_c_e": [2.82, 2.82, 2.87]}, "Ti": {"mean_bond_A": 1.879, "shortest_bond_A": 1.709, "coordination": 4.4, "largest_shift_A": 0.6, "mean_PBEsol_born_charge_along_a_b_c_e": [5.09, 5.09, 4.24]}, "O": {"largest_shift_A": 1.37, "mean_PBEsol_born_charge_along_a_b_c_e": [-2.65, -2.65, -2.41]}}, "framework's_bonds": {"ideal": 46, "lost": 4, "new": 0}, "cations_on_the_sites_beside_each_anion_vacancy": ["Ti Ti"], "valence_edge": {"over_the_mean_potential_at_the_oxygen_cores_eV": 122.05, "elements'_shares": {"O": 0.99}}, "conduction_edge": {"over_the_mean_potential_at_the_oxygen_cores_eV": 124.79, "elements'_shares": {"Ti": 0.95}}}, "changes": {"from": "perovskite BaTiO₃, stress-free", "1000 over the mean static permittivity": {"r²SCAN+rVV10": -1.2, "PBEsol": -3.2, "LDA": 6.3, "methods_agree_on_the_sign": "no"}, "the permittivity between fields of ±1 MV/cm along the most polarisable axis": {"r²SCAN+rVV10": 17.9, "PBEsol": 10.0, "LDA": -151.0, "methods_agree_on_the_sign": "no"}, "the gap, in eV": {"r²SCAN+rVV10": -0.01, "PBEsol": 0.02, "LDA": 0.02, "HSE06": 0.03, "dielectric-dependent hybrid": 0.38, "methods_agree_on_the_sign": "too close to tell"}}, "r²SCAN+rVV10_structure": {"cell_A": [[8.061, -0.035, -0.012], [-0.035, 8.061, -0.013], [-0.012, -0.012, 8.888]], "fractional_positions": {"Ba": "0.0069 0.9934 0.9906; 0.9921 0.9945 0.5322; 0.0043 0.4979 0.0014; 0.0015 0.4950 0.5076; 0.4964 0.9900 0.9726; 0.5047 0.9983 0.5489; 0.4998 0.5005 0.9906; 0.5009 0.4857 0.5322; 0.7338 0.2274 0.2512", "Ti": "0.2452 0.2232 0.2904; 0.2539 0.2436 0.7644; 0.2794 0.7730 0.2988; 0.2440 0.7376 0.7563; 0.7655 0.2591 0.7529; 0.7296 0.7388 0.2904; 0.7500 0.7475 0.7644", "O": "0.2513 0.2438 0.9634; 0.0432 0.2817 0.2347; 0.2534 0.9953 0.2442; 0.2440 0.2391 0.4960; 0.9999 0.2454 0.7473; 0.2508 0.9977 0.7418; 0.2546 0.7482 0.9555; 0.2631 0.7567 0.5022; 0.1355 0.6291 0.2415; 0.0039 0.7433 0.7358; 0.2498 0.4975 0.7358; 0.7406 0.2342 0.9625; 0.4322 0.3349 0.2446; 0.8413 0.9257 0.2446; 0.7451 0.2387 0.5368; 0.4891 0.2465 0.7453; 0.7529 0.9827 0.7453; 0.7502 0.7449 0.9634; 0.5017 0.7470 0.2442; 0.7881 0.5368 0.2347; 0.7455 0.7376 0.4960; 0.5041 0.7444 0.7418; 0.7519 0.4935 0.7473"}}, "notes_on_the_results": {"doubts": ["In r²SCAN+rVV10 and PBEsol a vibration that carries a dipole is so soft that the static permittivity along b (the most polarisable axis in PBEsol) is uncertain by more than 20%.", "In r²SCAN+rVV10 a field of 1 MV/cm seems to switch the cell to another polarisation or form, which may even lie slightly lower, so the permittivity between the fields includes that jump, and may not be reversible.", "In the LDA a field of 1 MV/cm polarises it over 50% more than its static permittivity would, so it's probably driven into or near another form, and may not come back.", "In r²SCAN+rVV10, PBEsol and the LDA the cell is polar, so its permittivity may be a frozen ferroelectric's, and far from that at room temperature.", "In the LDA a vibration is so flat that the space group, and the directions of any tilts or polarisation, aren't settled."]}, "run_times": ["a search with the learned potential PET-MAD, 3 runs (16 to 39 atoms): 40 to 393 s each on 16 vCPUs (AMD EPYC).", "PBEsol relaxation in VASP, 36 runs (39 atoms): 411 to 1,343 s each on 32 vCPUs (AMD EPYC, Intel Xeon).", "PBEsol forces on displaced atoms in VASP, 8 runs (39 atoms): 1,639 to 2,876 s each on 32 vCPUs (AMD EPYC, Intel Xeon).", "r²SCAN+rVV10 relaxation in VASP, 2 runs (39 atoms): 908 to 1,795 s each on 32 vCPUs (AMD EPYC, Intel Xeon).", "PBEsol permittivity and Born charges by perturbation theory in VASP, 2 runs (39 atoms): 2,135 to 3,531 s each on 32 vCPUs (AMD EPYC, Intel Xeon).", "r²SCAN+rVV10 forces on displaced atoms in VASP, 7 runs (39 atoms): 1,190 to 3,178 s each on 32 vCPUs (AMD EPYC, Intel Xeon).", "r²SCAN+rVV10 relaxation under constant forces in VASP, 5 runs (39 atoms): 1,762 to 2,450 s each on 32 vCPUs (AMD EPYC, Intel Xeon).", "PBEsol relaxation under constant forces in VASP, 2 runs (39 atoms): 572 to 1,226 s each on 32 vCPUs (AMD EPYC, Intel Xeon).", "LDA relaxation in VASP (39 atoms): 865 s on 32 vCPUs (AMD EPYC).", "LDA forces on displaced atoms in VASP, 4 runs (39 atoms): 319 to 2,093 s each on 32 vCPUs (AMD EPYC, Intel Xeon).", "LDA permittivity and Born charges by perturbation theory in VASP (39 atoms): 1,895 s on 32 vCPUs (AMD EPYC).", "LDA relaxation under constant forces in VASP, 4 runs (39 atoms): 364 to 1,229 s each on 32 vCPUs (AMD EPYC, Intel Xeon).", "r²SCAN+rVV10 levels on a fine mesh in VASP (39 atoms): 1,022 s on 32 vCPUs (AMD EPYC).", "PBEsol levels on a fine mesh in VASP, 2 runs (39 atoms): 515 to 687 s each on 32 vCPUs (AMD EPYC, Intel Xeon).", "LDA levels on a fine mesh in VASP (39 atoms): 660 s on 32 vCPUs (AMD EPYC).", "HSE06 single point in VASP, 3 runs (16 to 39 atoms): 410 to 2,329 s each on 32 vCPUs (AMD EPYC).", "dielectric-dependent hybrid single point in VASP (39 atoms): 794 s on 32 vCPUs (AMD EPYC).", "PBEsol relaxation in VASP, 6 runs (16 to 20 atoms): 166 to 265 s each on 16 vCPUs (AMD EPYC, Intel Xeon).", "PBEsol forces on displaced atoms in VASP, 3 runs (16 to 20 atoms): 486 to 845 s each on 16 vCPUs (AMD EPYC).", "r²SCAN+rVV10 relaxation in VASP, 2 runs (16 to 20 atoms): 628 to 1,218 s each on 16 vCPUs (AMD EPYC).", "PBEsol permittivity and Born charges by perturbation theory in VASP, 2 runs (16 to 20 atoms): 1,070 to 1,120 s each on 16 vCPUs (AMD EPYC, Intel Xeon).", "r²SCAN+rVV10 forces on displaced atoms in VASP, 4 runs (16 to 20 atoms): 663 to 1,448 s each on 16 vCPUs (AMD EPYC).", "LDA relaxation in VASP, 2 runs (16 to 20 atoms): 174 to 287 s each on 16 vCPUs (AMD EPYC, Intel Xeon).", "LDA forces on displaced atoms in VASP, 2 runs (16 to 20 atoms): 439 to 547 s each on 16 vCPUs (AMD EPYC).", "PBEsol levels on a fine mesh in VASP, 2 runs (16 to 20 atoms): 188 to 291 s each on 16 vCPUs (AMD EPYC)."]}